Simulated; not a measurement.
{"formula": "HfZr2Sn4Sb2", "space_group": "C2", "property": "orbital make-up of the electronic states", "method": {"name": "r²SCAN, with Löwdin's projections of the states", "program": "our DFT code", "known_error": "In our tests on 61 crystals, our DFT code and VASP agreed within 0.05 eV on a centre and 1 point on a share nine times in ten, but another choice of orbitals often changes a share by 10 to 60% of itself, and typically moves a centre by 0.1 eV, or by 0.3 for an early metal's d and 0.7 for a metal's p."}, "notes": ["Our DFT code projects the states on free atoms' orbitals, made orthogonal by Löwdin's method, and our own script averages over energy, so counts and shares are approximate.", "A shell's centre is the mean energy of the middle 80% of its filled states, over all its element's atoms, and its marks are the means around their 10% and 90% points. Its count includes its share of the bonds, so a formally empty shell has one too.", "Energies are from the Fermi level, and states are counted down to −17 eV. A shell may have gaps between its marks, so its centre is a mean and needn't be a level. Weight in a distant band can pull a mark far out, and the centre too.", "Densities of states are of both spins, and are converged to about 5%, except beside narrow peaks and in dips. Those at the Fermi level are averaged over about 0.1 eV, so beside a steep edge they take in its tail.", "The rest of the states lies in shells that aren't named, such as most elements' outer s, or in no orbital, as between the atoms. Most metals' empty p shells aren't projected on, so their neighbours' counts and shares take in part of that weight.", "These states are calculated without spin–orbit coupling, which would split Hf 5d, Sb 5p and Sn 5p.", "The remaining notes are on the crystal's structure and ground state.", "r²SCAN puts grey tin, the reference for Sn, about 0.1 eV per atom too far below white tin, the metal (against the real difference in Mehl et al., arXiv:2010.07168). So a metal's formation energy can be about 0.1 eV too high for each Sn atom, as our fit to measured intermetallics also finds, with a wide scatter. That changes its energy above the hull only where elemental Sn is a competing phase."], "values": {"filled_shells": {"Hf 5d": {"electrons_per_atom": 3.3, "centre_eV": -2.33, "lower_mark_eV": -7.0, "upper_mark_eV": -0.6}, "Zr 4d": {"electrons_per_atom": 3.3, "centre_eV": -2.13, "lower_mark_eV": -6.4, "upper_mark_eV": -0.6}, "Sn 5s": {"electrons_per_atom": 1.4, "centre_eV": -7.49, "lower_mark_eV": -10.6, "upper_mark_eV": -2.9}, "Sn 5p": {"electrons_per_atom": 2.6, "centre_eV": -3.47, "lower_mark_eV": -8.6, "upper_mark_eV": -1.1}, "Sb 5s": {"electrons_per_atom": 1.6, "centre_eV": -9.82, "lower_mark_eV": -11.8, "upper_mark_eV": -4.4}, "Sb 5p": {"electrons_per_atom": 3.3, "centre_eV": -3.74, "lower_mark_eV": -7.6, "upper_mark_eV": -1.4}}, "states_at_the_fermi_level_per_eV_per_atom": 0.33, "mean_states_per_eV_per_atom_in_ranges_from_the_fermi_level": {"−1.5 to 0 eV": 0.5, "−0.3 to 0 eV": 0.28, "0 to 0.3 eV": 0.39, "0 to 1.5 eV": 0.47}, "shares_at_the_fermi_level_percent": {"Zr 4d": 36, "Sn 5p": 25, "Hf 5d": 16, "Sb 5p": 11, "Sn 5s": 5, "Sb 5s": 3, "the rest": 4}, "states_at_the_fermi_level_per_eV_per_atom_of_its_element": {"Hf 5d": 0.48, "Zr 4d": 0.54, "Sn 5s": 0.041, "Sn 5p": 0.19, "Sb 5s": 0.038, "Sb 5p": 0.16}}, "structure": {"cell": {"a": 5.547, "b": 9.64, "c": 7.617, "beta": 90.35}, "sites": [["Hf", "2a", 0, 0, 0], ["Zr", "4c", 0.2424, 0.2407, 0.6628], ["Sn", "2a", 0, 0.3305, 0], ["Sn", "2a", 0, 0.6678, 0], ["Sn", "4c", 0.2449, 0.9075, 0.6701], ["Sb", "4c", 0.2455, 0.574, 0.668]], "relaxed_in": "r²SCAN", "starting_structure": "a calculated one, made by putting other elements into a structure from the Materials Project or the Crystallography Open Database and relaxing it with the learned potential PET-OMat"}, "ground_state": {"method": "r²SCAN", "program": "our DFT code", "energy_above_hull_meV_per_atom": 37, "magnetic_order": "none"}, "notes_on_the_results": {"notes": ["Within 1.5 eV of the Fermi level the density of states, per eV and atom and averaged over about 0.1 eV, is highest (1.02) at the lower end of that range. Within 1.5 eV of the Fermi level it is lowest (0.28) at −0.15 eV."]}, "run_times": {"this_property": ["Our DFT code, r²SCAN single point with density of states (9 atoms, 320 k-points, 1,764-point k-mesh for the density of states): 89 s on 16 vCPUs (AMD EPYC)."]}}